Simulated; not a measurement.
{"formula": "Pb2(C2O4)Cl2", "space_group": "C2/m", "property": "lattice thermal conductivity", "of": {"temperature_K": 600}, "method": {"name": "the phonons' Boltzmann equation with three-phonon, four-phonon and isotope scattering, and wave-like tunnelling between branches, on forces from r²SCAN", "program": "The DFT code, phono3py 4.13 and FourPhonon 1.3, with our own scripts for the force constants", "known_error": "In our tests near 300 K, some in PBEsol, crystals that were too anharmonic for this method or had imaginary modes came out at 0.3 to 4 times the measured value."}, "notes": ["The crystal is taken as perfectly ordered, and any mixing of its elements on one kind of site, as in a solid solution, would usually lower the conductivity, and greatly if their masses differ widely.", "Wavevectors q are in the reciprocal axes of the conventional cell.", "The vibrations are calculated without spin–orbit coupling, which can shift them with such heavy atoms.", "The remaining notes are on the crystal's structure and ground state.", "The gap in r²SCAN is typically 20 to 30% too narrow, by our tests."], "caution": "Some of these results are doubtful; see the notes after them.", "values": {"conductivity_W_per_m_K": null}, "structure": {"cell": {"a": 5.933, "b": 5.902, "c": 9.474, "beta": 95.64}, "sites": [["Pb", "4i", 0.2332, 0, 0.2758], ["C", "4g", 0, 0.3686, 0], ["O", "8j", 0.057, 0.2708, 0.8914], ["Cl", "4i", 0.2718, 0, 0.6164]], "relaxed_in": "r²SCAN", "starting_structure": "a calculated one from the Materials Project"}, "ground_state": {"method": "r²SCAN", "program": "dft", "energy_above_hull_meV_per_atom": 49, "magnetic_order": "none"}, "notes_on_the_results": {"notes": ["The conductivity isn't settled, since at 600 K the calculated widths of its phonons are on average 25.1% of their frequencies, counting none as over 100%, and we trust this perturbation theory only up to 8%. Without four-phonon scattering, whose calculated rates are unsure once they are so high, the mean width would be 13.6%. The fitted force constants give no imaginary phonon.", "The solution itself came to 0.52 W/(m K), as a mean over directions. That and the figures below may be far off, and count as no values. In our tests, crystals that were too anharmonic mostly came out at 0.4 to 0.9 times their measured conductivities, but CuI at 4 times. The force constants were fitted to the forces in 142 randomly displaced supercells, with Born charges found by perturbation theory with r²SCAN.", "By direction, the solution came to 0.52 W/(m K) along a, 0.52 along b and 0.55 along c, and its principal values are 0.42, 0.52 and 0.62. The lowest lies 37° from the normal to b and c.", "The heat capacity is 2.18 MJ/(m³ K). In displacements as large as classical thermal motion's, the cubic forces are 18% of the harmonic ones. The strongest bonds set that figure, which says little of a loosely held atom. Over all the modes, most of which carry little heat, the phonons' widths are on average 25.1% of their frequencies, and would be 13.6% without four-phonon scattering. Four-phonon collisions make 41% of the scattering of those that carry the heat.", "Half of the heat is carried by phonons below 52 cm⁻¹, and nine tenths below 492, in a spectrum that reaches 1716 and whose widest gap runs from 896 to 1331. Half is carried by free paths of over 0.75 nm, in modes that hold 3.6% of the heat capacity. Half is carried by phonons that are faster than 1.5 km/s, and half by those that live longer than 0.52 ps. These medians follow whichever modes still carry the heat, so more scattering can raise them.", "By frequency, in steps of 100 cm⁻¹ from zero, the shares of the heat are 68, 14, 4, 1, 3, 1, 0 and 4%, with 5% above 800. By branch, counted from the lowest at each wavevector, the first 6 carry 16, 20, 10, 8, 8 and 3%, and the other 24 together 36%.", "These are the 8 modes with the largest shares of the heat on this mesh of 810 wavevectors, each with its number of equivalent wavevectors, its frequency, speed and lifetime, and their joint share: branch 2 at q = (0, 1/9, 0), ×2, 13 cm⁻¹, 1.9 km/s, 17 ps, 3.8%; branch 1 at q = (1/9, 0, 0), ×2, 10 cm⁻¹, 1.9 km/s, 11 ps, 2.3%; branch 2 at q = (1/9, 0, 0), ×2, 13 cm⁻¹, 2.3 km/s, 6.3 ps, 2.0%; branch 2 at q = (1/9, 1/9, 0), ×4, 18 cm⁻¹, 1.8 km/s, 3.6 ps, 1.3%; branch 3 at q = (0, 1/9, 0), ×2, 21 cm⁻¹, 3.0 km/s, 2.0 ps, 1.1%; branch 3 at q = (1/9, 0, 0), ×2, 22 cm⁻¹, 3.3 km/s, 1.7 ps, 1.1%; branch 3 at q = (1/9, 1/9, 0), ×4, 28 cm⁻¹, 2.8 km/s, 1.2 ps, 1.0%; branch 2 at q = (0, 1/9, 1/5), ×4, 17 cm⁻¹, 1.8 km/s, 2.7 ps, 1.0%. The modes nearest Γ also stand for the longer waves that the mesh misses, so their shares, and those of the lowest frequencies, depend on the mesh. The four-phonon rates are sampled at random, so the lifetime and share of a mode that is scattered mostly that way can be far off.", "It would be 32% higher without four-phonon scattering, the same with one isotope of each element, and the same by relaxation times, which treat every collision as resisting the flow. Tunnelling between modes gives 66% of it, or 0.34 W/(m K), which is left out of the shares of the heat above. Our own correction for the longest sound waves, which phono3py's mesh samples poorly, gives 3% of the conductivity. In grains of 100 nm, whose walls scatter every phonon, it is 0.52 W/(m K), or 100% as much. That includes 0.34 W/(m K) of tunnelling, which was calculated again with the walls' scattering added to the modes' widths. Of the heat in those grains, tunnelling aside, half is carried below 55 cm⁻¹ and nine tenths below 576, and the lowest three branches carry 44%. With tunnelling, the conductivity within such a grain is 0.51 W/(m K) along a, 0.51 along b and 0.55 along c. Tunnelling isn't calculated again for the mean values without four-phonon scattering and with one isotope of each element, but is held at 0.34 W/(m K).", "By the fitted force constants, the lowest optical mode at Γ is 35 cm⁻¹, moving the atoms mostly along a, with 100% of its kinetic energy on Pb; and the lowest mode of the waves that double the cell, at q = (0, 0, 1/2), is 20 cm⁻¹, moving the atoms mostly along a, with 89% of its kinetic energy on Pb. Under 40 cm⁻¹ the fit can be off by tens of cm⁻¹, and can hide a weak instability. A mode can be low because its atoms are heavy, so these shares needn't show which atom is held most loosely.", "At 600 K its phonons are strongly damped. Heat then also shifts their frequencies, which is left out, and can change the value by a third or more.", "A separate calculation of its harmonic spectrum, by frozen waves, found no imaginary mode at its own wavevectors."]}, "run_times": {"this_property": ["Drawing of randomly displaced supercells: 2 s on 4 vCPUs (AMD EPYC).", "r²SCAN single point, 112 runs: from 6 s (30 atoms, 6 k-points) to 23 s (50 atoms, 6 k-points) on 4 vCPUs (AMD EPYC), summing to 25 min.", "r²SCAN single point, 34 runs: from 7 s (50 atoms, 2×2×2 k-mesh) to 13 s (50 atoms, 8 k-points) on 16 vCPUs (AMD EPYC), summing to 5.3 min.", "r²SCAN DFPT permittivity and Born charges with their ground state (10 atoms, 64 k-points, further k-points of its own for the field's response): 13 s on 16 vCPUs (AMD EPYC).", "phono3py and FourPhonon, phonon Boltzmann transport with three-phonon scattering and randomly sampled four-phonon processes, after a fit of force constants to given forces (10 atoms, 810 three-phonon q-points): 3.4 min on 16 vCPUs (AMD EPYC).", "Together these used 4.0 vCPU-hours."]}}